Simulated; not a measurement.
{"formula": "CoTiSe4", "space_group": "P2/m", "property": "plasma frequency and Fermi velocity", "method": {"name": "r²SCAN+rVV10", "program": "The DFT code and BoltzTraP2 26.3.1", "known_error": "In our tests on 28 metals, its plasma frequencies missed the measured ones by 13% in the median and were mostly too high, most of all in the magnets Fe and FeSn, at 1.7 and 2.6 times the measured."}, "notes": ["BoltzTraP2 interpolated the bands from 462 irreducible k-points. The sums over the Fermi surface are at 300 K, without spin–orbit coupling. The plasma frequency is Drude's, unscreened. All electrons are taken to have one mean free path λ, which isn't calculated. Correlations that make electrons heavier are left out."], "structure": {"cell": {"a": 5.747, "b": 3.451, "c": 6.17, "beta": 91.2}, "sites": [["Co", "1a", 0, 0, 0], ["Ti", "1e", 0.5, 0.5, 0], ["Se", "2m", 0.3187, 0, 0.7485], ["Se", "2n", 0.1498, 0.5, 0.2342]], "relaxed_in": "r²SCAN+rVV10", "starting_structure": "a calculated one from the Alexandria database"}, "values": {"plasma_frequency_eV": 2.67, "rms_fermi_velocity_1e5_m_per_s": 3.5, "resistivity_times_mean_free_path_1e-16_ohm_m2": 26.2, "lowest_plasma_frequency_eV": 1.04, "highest_plasma_frequency_eV": 3.78, "resistivity_times_mean_free_path_along_best_axis_1e-16_ohm_m2": 14.7, "resistivity_times_mean_free_path_along_worst_axis_1e-16_ohm_m2": 117}, "ground_state": {"method": "r²SCAN+rVV10", "program": "dft", "energy_above_hull_meV_per_atom": 94, "magnetic_order": "none"}, "notes_on_the_results": {"notes": ["The plasma frequency is 3.78 eV along b, 2.43 at 2° from a and 1.04 at 2° from the normal to the ab plane, with a root mean square of 2.67. On their own k-mesh, these sums have 0.45 states per eV and atom at the Fermi level.", "The resistivity times λ is 14.7 × 10⁻¹⁶ Ω m² along b, 26.4 at 3° from a and 117 at 3° from the normal to the ab plane, with a harmonic mean of 26.2."]}, "run_times": {"this_property": ["r²SCAN+rVV10 single point with band energies, 3 runs (6 atoms, 360 k-points): from 10 s (bands at 462 k-points) to 12 s (bands at 320 k-points) on 16 vCPUs (Intel Xeon), summing to 34 s.", "BoltzTraP2, band interpolation and Boltzmann transport, 2 runs (6 atoms, 3 bands): 3 s (168 irreducible k-points) and 4 s (462 irreducible k-points) on 4 vCPUs (AMD EPYC).", "Together these used 9.5 vCPU-minutes."]}}